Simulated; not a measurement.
{"material": "TiAl on ZnO(0001)", "family": "contacts to zinc oxide and gallium oxide", "design": {"semiconductor": "ZnO", "face": "(0001)", "contact": "TiAl"}, "name": "TiAl on ZnO(0001)", "semiconductor": "ZnO", "semiconductor_face": "(0001)", "contact": "TiAl", "contact_structure": "L1₀", "contact_space_group": "P4/mmm", "spin": "none, so any magnetic order is left out", "terminating_element": null, "segregated_element": null, "method": "Periodic cells of alternating semiconductor and contact, each with two interfaces and its own orientation of the contact, which takes the strain. The learned potential PET-MAD chose each cell's endings and arrangement. Our DFT code then relaxed all but the semiconductor's middle in r²SCAN (PAW, 480 eV). A barrier joins r²SCAN's Fermi level to the bulk's HSE06 band edges through the electrostatic potential in that middle, with spin–orbit coupling in the valence edge. It is the named face's, and the interface energy is the mean of that face's and the opposite one's. The interface energy is against the bulk semiconductor and the strained contact, whose strain energy is the learned potential's, at the chemical potentials given, which are in the middle of any range that is left free, and against the pure element for any added atoms. That with no reservoir has each cell at the potentials that favour it least, of those that the two crystals allow. A relaxation has settled once its forces are under 0.12 eV/Å and the next step promises under 0.03 eV, or once they are under 0.35 eV/Å and two steps have gained under 0.03 eV.", "check_against_measurements": {"summary": "This method failed its comparison with measurements on such contacts. Against published electron barriers of 28 contacts on ZnO and β-Ga₂O₃, it was 0.57 eV off (root mean square), and 0.28 eV too low on average. The difference between two contacts was 0.75 eV off, which is worse than the 0.25 eV of predicting none, as it makes barriers vary with the metal far more than measured ones do. Compounds and interface energies are unchecked. That comparison came before the search was made to favour stoichiometric faces, and a rerun of most of its cases was still worse than predicting none. The calculated gaps of ZnO and β-Ga₂O₃ are only 2.50 and 4.19 eV, against a measured 3.35 (as quoted in Allen's thesis, University of Canterbury, 2008) and 4.88 (as quoted by Mock et al., Physical Review B 96, 245205, 2017), so hole barriers are probably too low. So these values are this method's, and aren't known to be a real contact's.", "properties": {}}, "notes": ["on this polar face the barrier is rough, as the potential's slope in the semiconductor's middle is followed in a straight line to the face", "every interface is clean and at 0 K; the search lets the outer 3 to 4 Å of each crystal mix, which for a reactive metal can take up most or all of the contact, as that may be only 11 Å thick", "the search is short and can miss the lowest arrangement, and the barriers have no image lowering or band bending", "the k-mesh is shifted to leave out the zone's centre, so states at a band's very edge aren't sampled; a negative barrier means that the Fermi level lies in the band, and its size is rough", "VASP supplied the band edges' small steps from the k-mesh to the true extrema, and the spin–orbit shift", "in choosing the cells, any more or less O than a stoichiometric face has was priced at whichever end of the semiconductor's range of chemical potentials favours it least", "the search could add or remove outer atoms, so the element that meets the contact needn't be the one that usually ends this face"], "caution": "Some of these results are doubtful; see the notes after them.", "electron_barrier_eV": -0.53, "hole_barrier_eV": 3.03, "hse06_band_gap_eV": 2.5, "interface_energy_J_per_m2": -4.91, "interface_energy_with_no_reservoir_J_per_m2": -1.62, "values_are": "means over the cells", "cells_without_a_result": 0, "barrier_standard_error_eV": 0.27, "barrier_standard_error_is": "from the 0.27 eV by which such a contact's cells usually scatter", "chemical_potentials_against_the_elements_eV": {"Zn": -1.64, "O": -1.64, "Ti": -0.45, "Al": -0.45}, "cells": [{"contact_face": "(111)", "contact_strains_percent": [-0.2, -1.7], "area_angstrom2": 27.3, "formula": "Al10O30Ti13Zn24", "electron_barrier_eV": -0.53, "hole_barrier_eV": 3.03, "interface_energy_J_per_m2": -4.91, "rough_electron_barrier_at_the_opposite_face_eV": -0.42, "depth_of_the_deepest_atom_whose_bonding_differs_from_the_bulks_angstrom": 5.2, "k_mesh": [6, 6, 1], "largest_force_eV_per_angstrom": 0.115, "relaxation_settled": true, "thickest_mixed_layer_angstrom": 3.0, "contact_atoms": 23, "contact_atoms_over_3.6_angstrom_from_the_semiconductors": 8, "structure_from_the_learned_potential": {"lattice_angstrom": [[0.0, 5.61, 0.0], [-4.858, -2.805, 0.0], [-1.699, 0.372, 36.881]], "species": ["Al", "Al", "Ti", "Ti", "O", "Ti", "Ti", "O", "Al", "O", "O", "O", "Zn", "Zn", "Zn", "O", "O", "O", "Zn", "Zn", "Zn", "O", "O", "O", "Zn", "Zn", "Zn", "O", "O", "O", "Zn", "Zn", "Zn", "O", "O", "O", "Zn", "Zn", "Zn", "O", "O", "O", "Zn", "Zn", "Zn", "O", "O", "O", "Zn", "Zn", "Zn", "Zn", "Zn", "O", "Zn", "Ti", "O", "O", "O", "O", "Ti", "Al", "Ti", "O", "O", "Ti", "Ti", "Al", "Al", "Ti", "Al", "Ti", "Al", "Ti", "Al", "Ti", "Al"], "cartesian_positions_angstrom": [[-3.508, -0.225, -15.497], [-3.507, 2.679, -15.283], [-0.994, 4.073, -15.228], [-1.174, 1.201, -15.111], [-1.605, 1.164, -12.978], [-3.082, -0.162, -12.853], [-0.134, -0.059, -12.75], [-3.284, 3.515, -12.697], [-1.538, 2.993, -12.682], [-3.232, 0.033, -10.885], [-1.558, 2.814, -10.816], [-0.058, 5.575, -10.76], [-3.213, 1.895, -10.148], [-4.829, -0.94, -10.122], [-1.665, -0.953, -10.073], [-3.232, 1.872, -8.206], [-4.847, -0.933, -8.187], [-1.63, -0.936, -8.152], [-4.85, 2.803, -7.513], [-1.616, 2.792, -7.501], [-3.245, 0.014, -7.492], [-3.24, 0.005, -5.545], [0.001, 0.002, -5.56], [-1.619, 2.805, -5.552], [-0.001, 1.868, -4.889], [-1.618, 4.676, -4.892], [-3.241, 1.874, -4.888], [0.0, 1.87, -2.929], [-1.619, 4.675, -2.929], [-3.239, 1.87, -2.929], [-3.239, 0.0, -2.296], [0.0, 0.0, -2.296], [-1.619, 2.805, -2.296], [-3.239, 0.0, -0.316], [0.0, 0.0, -0.316], [-1.619, 2.805, -0.316], [0.0, 1.87, 0.316], [-1.619, 4.675, 0.316], [-3.239, 1.87, 0.316], [0.0, 1.87, 2.296], [-1.619, 4.675, 2.296], [-3.239, 1.87, 2.296], [-3.239, 0.0, 2.929], [0.0, 0.0, 2.929], [-1.619, 2.805, 2.929], [-3.24, 0.038, 4.941], [-0.021, -0.045, 4.906], [-1.605, 2.803, 4.921], [0.047, 1.852, 5.538], [-1.657, 4.676, 5.535], [-3.284, 1.88, 5.69], [-1.566, 2.266, 7.465], [0.238, 0.556, 7.698], [-1.63, 4.422, 7.584], [-3.506, 1.79, 9.068], [-1.511, -0.95, 9.351], [-2.761, 0.252, 10.095], [-2.157, 3.059, 9.99], [-0.382, 4.323, 11.324], [-0.315, 1.76, 11.533], [-3.657, 0.174, 11.814], [-1.63, 2.972, 11.738], [-4.52, -2.613, 12.382], [-2.84, -1.431, 12.406], [-2.873, 1.808, 12.411], [-2.687, -1.206, 14.442], [-2.707, 1.589, 14.451], [-0.287, 2.999, 14.573], [-0.303, 0.2, 14.83], [-1.144, 4.4, 16.985], [-3.539, 3.003, 16.904], [-1.145, 1.606, 16.994], [-3.566, 0.2, 16.851], [-4.365, 1.603, 19.23], [-1.946, 2.989, 19.293], [-4.323, -1.205, 19.206], [-1.922, 0.222, 19.327]]}, "structure_relaxed_in_r2scan": {"lattice_angstrom": [[0.0, 5.61, 0.0], [-4.858, -2.805, 0.0], [-1.595, 0.375, 36.753]], "species": ["Al", "Al", "Ti", "Ti", "O", "Ti", "Ti", "O", "Al", "O", "O", "O", "Zn", "Zn", "Zn", "O", "O", "O", "Zn", "Zn", "Zn", "O", "O", "O", "Zn", "Zn", "Zn", "O", "O", "O", "Zn", "Zn", "Zn", "O", "O", "O", "Zn", "Zn", "Zn", "O", "O", "O", "Zn", "Zn", "Zn", "O", "O", "O", "Zn", "Zn", "Zn", "Zn", "Zn", "O", "Zn", "Ti", "O", "O", "O", "O", "Ti", "Al", "Ti", "O", "O", "Ti", "Ti", "Al", "Al", "Ti", "Al", "Ti", "Al", "Ti", "Al", "Ti", "Al"], "cartesian_positions_angstrom": [[-3.51, -0.194, -15.478], [-3.486, 2.695, -15.274], [-0.984, 4.068, -15.19], [-1.149, 1.241, -15.075], [-1.608, 1.164, -12.934], [-3.095, -0.176, -12.878], [-0.14, -0.064, -12.769], [-3.282, 3.536, -12.61], [-1.556, 2.98, -12.66], [-3.238, 0.041, -10.873], [-1.544, 2.804, -10.8], [-0.051, 5.569, -10.75], [-3.214, 1.892, -10.154], [-4.814, -0.947, -10.122], [-1.662, -0.946, -10.099], [-3.232, 1.87, -8.201], [-4.846, -0.936, -8.179], [-1.634, -0.939, -8.162], [-4.854, 2.798, -7.522], [-1.616, 2.795, -7.509], [-3.242, 0.012, -7.497], [-3.24, 0.002, -5.543], [-0.0, -0.001, -5.56], [-1.619, 2.803, -5.552], [-0.001, 1.866, -4.898], [-1.618, 4.674, -4.9], [-3.24, 1.874, -4.896], [0.0, 1.87, -2.929], [-1.619, 4.675, -2.929], [-3.239, 1.87, -2.929], [-3.239, 0.0, -2.296], [0.0, 0.0, -2.296], [-1.619, 2.805, -2.296], [-3.239, 0.0, -0.316], [0.0, 0.0, -0.316], [-1.619, 2.805, -0.316], [0.0, 1.87, 0.316], [-1.619, 4.675, 0.316], [-3.239, 1.87, 0.316], [0.0, 1.87, 2.296], [-1.619, 4.675, 2.296], [-3.239, 1.87, 2.296], [-3.239, 0.0, 2.929], [0.0, 0.0, 2.929], [-1.619, 2.805, 2.929], [-3.256, 0.038, 4.932], [-0.021, -0.034, 4.909], [-1.62, 2.809, 4.918], [0.029, 1.858, 5.543], [-1.664, 4.695, 5.537], [-3.282, 1.881, 5.674], [-1.564, 2.372, 7.462], [0.212, 0.65, 7.751], [-1.658, 4.404, 7.55], [-3.526, 1.801, 8.974], [-1.532, -0.885, 9.334], [-2.827, 0.26, 9.99], [-2.15, 3.048, 9.845], [-0.417, 4.327, 11.17], [-0.337, 1.756, 11.491], [-3.701, 0.151, 11.789], [-1.657, 2.955, 11.581], [-4.526, -2.643, 12.29], [-2.845, -1.45, 12.306], [-2.887, 1.793, 12.303], [-2.66, -1.231, 14.336], [-2.681, 1.57, 14.334], [-0.258, 3.003, 14.501], [-0.289, 0.195, 14.734], [-1.082, 4.41, 16.897], [-3.489, 3.004, 16.801], [-1.08, 1.615, 16.902], [-3.51, 0.203, 16.752], [-4.29, 1.612, 19.132], [-1.856, 3.0, 19.21], [-4.252, -1.197, 19.102], [-1.836, 0.228, 19.226]]}}], "notes_on_the_results": {"notes": ["in cell 1 one or more of the contact's atoms have at least four O neighbours, as in their oxide, which the mixed layer's thickness can miss; the barrier is that of this reacted interface", "in cell 1 the two interfaces together hold much more O than the semiconductor's formula gives, as the search could add and remove atoms; a real contact with less O to draw on could have another barrier", "at electron barriers under 0.37 eV the Fermi level is inside r²SCAN's own conduction band, whose electrons may hold the barrier up", "in its cell the two crystals have mixed, so the interface isn't abrupt: the barrier there is that of the mixed layer found, and not of the contact's own crystal and face, and the interface energy includes the heat of that reaction, as far as this thin cell and short search let it go", "the search could add or remove atoms at the chemical potentials given, as if from a reservoir, and the interface energy includes what that gained; had the two crystals been their only source, with pure elements left over, the same cells would give −1.62 J/m², or less if those elements reacted in turn"]}, "run_times": ["structure search with the learned potential PET-MAD, 6 runs (77 to 182 atoms): 383 to 927 s each on 16 vCPUs (AMD EPYC, Intel Xeon).", "r²SCAN relaxation in our DFT code (77 atoms): 137 s on 16 vCPUs (AMD EPYC).", "r²SCAN single point in our DFT code (77 atoms): 136 s on 16 vCPUs (AMD EPYC)."]}